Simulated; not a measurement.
{"formula": "BiZrSbO6", "space_group": "P-31c", "property": "dielectric response", "method": {"name": "r²SCAN perturbation theory, at 0 K", "program": "dft", "known_error": "In our tests of r²SCAN on salts of Pb or Bi, without spin–orbit coupling, the static permittivity was typically 17% from the measured one and up to 68% (12 crystals), and no electronic permittivity under 10 was compared with a measurement."}, "notes": ["The indices and the reflectance, at normal incidence, hold well below the gap and above the vibrations, and the polarisability is by Clausius and Mossotti's relation. A single permittivity is a mean over directions, and the single index and the reflectance follow from the mean electronic permittivity. The principal indices are listed lowest first, and the birefringence is their spread.", "Tensors have x along a and y in the plane of a and b, and a Born tensor is that of the atom at its site's listed position, with a row for each direction of the field.", "The listed frequencies are harmonic, at Γ and transverse, with each degenerate set given once. Stability away from Γ wasn't calculated.", "The remaining notes are on the crystal's structure and ground state.", "With spin–orbit coupling a gap in r²SCAN is usually too narrow, so it needn't be nearer the real one than the gap without."], "values": {"static_permittivity": 40.7, "electronic_permittivity": 4.84, "ionic_permittivity": 35.8, "refractive_index": 2.2, "principal_refractive_indices": [2.144, 2.227, 2.227], "birefringence": 0.083, "reflectance_below_the_gap": 0.141, "electronic_polarisability_Å3_per_formula_unit": 16.8, "static_permittivity_tensor": [[38.4, 0, 0], [0, 38.4, 0], [0, 0, 45.2]], "electronic_permittivity_tensor": [[4.96, 0, 0], [0, 4.96, 0], [0, 0, 4.6]], "born_charges_e": [{"site": "Bi", "mean": 5.15, "tensor": [[4.98, 0.11, 0], [-0.11, 4.98, 0], [0, 0, 5.48]]}, {"site": "Zr", "mean": 5.38, "tensor": [[5.91, 0, 0], [0, 5.91, 0], [0, 0, 4.33]]}, {"site": "Sb", "mean": 4.96, "tensor": [[5.33, 0, 0], [0, 5.33, 0], [0, 0, 4.21]]}, {"site": "O", "mean": -2.58, "tensor": [[-2.81, 0.04, 0.83], [0.03, -2.6, -1.08], [0.8, -1.08, -2.34]]}], "infrared_active_frequencies_cm-1": [72, 83, 87, 127, 166, 177, 271, 304, 373, 409, 447, 479, 534, 558], "permittivity_that_each_adds": [2.91, 9.43, 12.1, 1.0, 1.35, 0.05, 3.11, 0.28, 2.67, 1.66, 0.61, 0.28, 0.09, 0.27], "other_optical_frequencies_cm-1": [99, 107, 125, 137, 221, 275, 289, 292, 318, 341, 443, 483, 506, 514, 599, 626, 631, 647, 649, 660], "highest_polar_longitudinal_frequency_cm-1": 682}, "structure": {"cell": {"a": 5.432, "c": 9.808}, "sites": [["Bi", "2b", 0, 0, 0], ["Zr", "2c", "1/3", "2/3", 0.25], ["Sb", "2d", "2/3", "1/3", 0.25], ["O", "12i", 0.0157, 0.3717, 0.6389]], "relaxed_in": "r²SCAN", "starting_structure": "a calculated one from the Alexandria database"}, "ground_state": {"method": "r²SCAN", "program": "dft", "energy_above_hull_meV_per_atom": 89, "magnetic_order": "none"}, "notes_on_the_results": {"notes": ["Of the 35.8 that the ions add to the mean permittivity, 12.1 comes from the vibration at 87 cm⁻¹ (kinetic energy 61% Bi, 18% O, 11% Sb and 10% Zr), 9.43 from that at 83 cm⁻¹ (39% Bi, 35% Sb and 22% O) and 3.11 from that at 271 cm⁻¹ (49% O and 49% Zr). The lowest vibration that adds 0.1 or more is at 72 cm⁻¹ (95% Bi), and adds 2.91. The polar vibrations' mean frequency, weighted by what each adds and taken over inverse squares, is 98 cm⁻¹.", "The lowest optical vibration's kinetic energy is 95% Bi, and the highest one's 82% O and 12% Sb.", "The structure's symmetry forbids piezoelectricity.", "The remaining notes are on the crystal's structure and ground state.", "Without spin–orbit coupling, a wide gap in r²SCAN of an oxide of Bi is typically within about 10% of the measured edge of absorption."]}, "run_times": {"this_property": ["r²SCAN DFPT Γ-point phonons, permittivity and Born charges with their ground state (18 atoms, 75 k-points, further k-points of its own for the field's response): 57 s on 16 vCPUs (Intel Xeon)."]}}